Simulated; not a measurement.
{"step": "CH2ICH* → CH2CH* + I*", "face": "Mo(110)", "about": "Part of a network of reactions for the thermal atomic layer deposition of Mo on itself. The slab was cut from the crystal at rev-vdW-DF2's lattice (a = 3.149 Å), and is 6.7 Å thick, with its lowest 50% of atoms held. In rev-vdW-DF2's tests of this slab with Cl, CO and an adatom, a finer k-mesh than the energies' moved an energy of adsorption by up to 0.03 eV (1.5%), a wider cell (where the site was the same) by 0.02 eV (0.8%), and more held layers by 0.02 eV (0.9%), where the percentages are of those energies' mean size. ", "method": "Plane-wave PAW DFT in our DFT code. rev-vdW-DF2 made the structures and vibrations, from starts that learned potentials proposed, and r²SCAN+rVV10, optB88-vdW and RPBE are single points on those structures. optB88-vdW is close kin to rev-vdW-DF2, so their agreement shows little, and RPBE has no dispersion, so it binds large fragments too weakly. A star marks what is adsorbed. Each fragment is alone in its cell on a clean face, where a film that grows is crowded and rough. Energies are electronic, with no zero-point energy unless they say so. The slab is Mo64, with its lowest 32 atoms held, in a cell of 1.12 nm² by 25 Å, with a dipole correction. Its k-mesh is 2×2 shifted for structures and 3×3 for energies, which are extrapolated from a Gaussian smearing of 0.2 eV. Each energy had a search for lower electronic states. rev-vdW-DF2's also tested for a magnet, and the other methods have spin only where it found one. Wavenumbers are with the slab held still, so by the reduced mass the stretch of a bond to one of its atoms is too low, by up to about half where that atom is much the lighter. Reactants and products are each at their lowest found, and apart, from runs that aren't among those timed here. Atoms count as bonded within 1.22 times the sum of their covalent radii plus 0.1 Å, and hollows of different stacking aren't told apart.", "search": "The learned potential PET-MAD began 18 scans and 40 guesses with the bonds half made, and refined the lowest, which it also tried at 24 other places. Another learned potential climbed from 32 copies of the lowest tops. DFT tried 2 of the lowest paths, and a lower one may exist. Moves between sites and conformers are taken to be faster than the step. One calculator jumped between all these structures, which is the likely cause of any warning on its trajectory's energy.", "known_errors": ["Against 15 barriers of small molecules on Ru, Rh, Ir and NiAl, derived from measurements (three are those of functionals that match molecular beams, one of them RPBE), the mean absolute error was 0.41 eV (46% of the mean size) in rev-vdW-DF2, 0.50 (55%) in r²SCAN+rVV10, 0.35 (39%) in optB88-vdW and 0.16 (18%) in RPBE. On average rev-vdW-DF2 put the 7 from the gas 0.56 eV (77%) too low, the 5 splittings on the surface 0.29 eV (31%) too low and the 3 recombinations 0.28 eV (22%) too high. In rev-vdW-DF2, 29 differences between them of over 0.2 eV (0.87 on average) were 58% off, and 86% had the right sign. So rev-vdW-DF2 missed our pass mark (0.2 eV and 25%, with differences under 50% off and 85% right in sign). RPBE met it. Trends between faces are barely tested. No measured case had a halogen, a precursor or a large ligand, or was on Mo or a silicide.", "A random 162 steps were searched again on PET-MAD alone, about three times as hard and from another seed. In rev-vdW-DF2 its top was over 0.1 eV lower (about 14% of a typical barrier) in 24, and that much higher in 11. Only 10 of the lower ones were converged saddles that lead to the products, and those were at most 0.5 eV lower.", "As a test of the program alone, VASP made r²SCAN+rVV10 single points on the same structures for 1099 steps of smaller fragments without spin. Its barriers differed from our DFT code's by a mean 0.004 eV (0.6% of their mean size), and by at most 0.03."], "outcome": "On the lowest proposed path DFT found no saddle, and its start relaxed straight to the products. The top is no stationary point: DFT relaxed it with its reacting coordinates held where PET-MAD's path was highest, and with springs on any other bond within the adsorbate that was about to part.", "rates": {"about": "By transition-state theory, at kT/h over the highest in free energy of the top and the two sides, with no tunnelling, diffusion or count of equivalent paths. Where two fragments meet, a constant is per site, and is to be multiplied by both coverages. The adsorbate's atoms vibrate harmonically on a rigid slab, with imaginary modes and those under 50 cm⁻¹ raised to that, which understates the entropy of what is loosely bound.", "°C": [200, 300, 400], "backward": {"rev-vdW-DF2_zero_point_change_to_the_top_eV": 0.01, "rev-vdW-DF2_prefactor_over_the_top_at_300_°C_per_s": "2.5e+12", "log10_rate_constant_per_s": {"rev-vdW-DF2": [-18.7, -13.3, -9.5], "r²SCAN+rVV10": [-21.0, -15.2, -11.1], "optB88-vdW": [-18.1, -12.8, -9.0], "RPBE": [-16.6, -11.6, -8.0], "range": [4.4, 3.6, 3.1], "range_without_RPBE": [2.9, 2.4, 2.1]}}}, "in_rev-vdW-DF2": {"apart": {"CH2CH*": "C to 3 Mo; C to 2 Mo; H to 1 Mo", "I*": "I to 3 Mo"}, "along_the_path": {"top": {"eV_against_the_top_on_the_structures_mesh": 0.0, "parting_C3–I6_Å": 2.23, "bonded": "C to 3 Mo; H to 1 Mo (×2); C to 1 Mo"}, "after": {"eV_against_the_top_on_the_structures_mesh": -2.66, "parting_C3–I6_Å": 4.5, "bonded": "C to 3 Mo; H to 1 Mo; C to 1 Mo; I to 3 Mo"}}, "at_the_top": {"bonds_to_the_slab_Å": {"C1–Mo(s)": [2.17, 2.22, 2.23], "H2–Mo(s)": [2.03], "C3–Mo(s)": [2.48], "H4–Mo(s)": [2.05]}, "own_bonds_Å": {"C1–H2": 1.15, "C1–C3": 1.48, "C3–H4": 1.16, "C3–H5": 1.1, "C3–I6": 2.23}, "bader_charge_e": -0.86, "bader_charges_e": {"C1": -0.71, "H2": -0.01, "C3": -0.18, "H4": -0.01, "H5": 0.09, "I6": -0.05}, "work_function_eV": {"clean": 4.84, "with_it": 4.62}, "d_band_centre_of_the_bonded_atoms_when_clean_eV": -0.21, "largest_move_of_a_slab_atom_Å": 0.11, "wavenumbers_cm-1": "23i 18 74 210 270 336 404 496 532 714 985 1020 1081 1291 1507 2317 2421 2978", "structure_Å": "C1 0.00 0.00 1.46; H2 -0.23 -1.01 1.97; C3 0.71 0.85 2.44; H4 1.30 1.73 1.98; H5 0.07 1.36 3.17; I6 2.26 -0.24 3.62; Mo(s) -1.37 1.02 0.05; Mo(s) -0.36 -1.60 0.03; Mo(s) 1.46 0.98 0.08"}}, "notes": ["CH2ICH* has no energy, as it relaxed to CH2CH* + I*."], "run_times": ["a search for a fragment's poses with the learned potential PET-MAD (70 atoms): 520 s on 16 vCPUs (AMD EPYC).", "a search for a step's saddles with the learned potential PET-MAD (70 atoms): 1,593 s on 16 vCPUs (AMD EPYC).", "rev-vdW-DF2 search for a saddle and its ends in our DFT code, with the learned potential PET-MAD choosing the steps (70 atoms): 1,554 s on 16 vCPUs (AMD EPYC).", "rev-vdW-DF2 relaxation of a slab in our DFT code (64 atoms): 29 s on 16 vCPUs (AMD EPYC).", "rev-vdW-DF2 single point on a slab in our DFT code, with a search for lower electronic states, 3 runs (64 to 70 atoms): 20 to 285 s each on 16 vCPUs (AMD EPYC).", "r²SCAN+rVV10 single point on a slab in our DFT code, with a search for lower electronic states, 2 runs (64 to 70 atoms): 166 to 198 s each on 16 vCPUs (AMD EPYC).", "optB88-vdW single point on a slab in our DFT code, with a search for lower electronic states, 2 runs (64 to 70 atoms): 41 to 64 s each on 16 vCPUs (AMD EPYC).", "RPBE single point on a slab in our DFT code, with a search for lower electronic states, 2 runs (64 to 70 atoms): 45 to 55 s each on 16 vCPUs (AMD EPYC).", "searches for saddles and their ends with a learned potential, and not DFT (70 atoms): 52 s on one shared H100.", "rev-vdW-DF2 force constants of an adsorbate by finite differences in our DFT code (70 atoms): 681 s on 16 vCPUs (AMD EPYC)."]}